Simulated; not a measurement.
{"material": "amorphous Hf₀.₈Mg₀.₂O₁.₁N₀.₄₇ on GaN", "family": "amorphous insulators on GaN and silicon carbide", "design": {"channel": "GaN", "host": "Hf", "guest": "Mg", "share": 0.2, "nitrogen": 0.3}, "what": "one cell of amorphous Hf₀.₈Mg₀.₂O₁.₁N₀.₄₇", "formula": "Hf32Mg8N18O45", "method": "Quenched from the melt with the learned potential PET-MAD, which also gave the vibrations, and relaxed with its cell in r²SCAN (our DFT code). The gap with vibrations is from one snapshot, so its difference from the gap at rest is noisy. A gap is at Γ. It passes over one filled level for every 20 anions, and up to as many empty ones that are spread over fewer than ten atoms. The optical permittivity is from r²SCAN in VASP.", "check_against_measurements": {"summary": "Barriers for holes were compared with 18 photoemission values from three groups, mostly of simple oxides on GaN. A change of insulator within one group's values was 0.63 eV off, against 1.03 eV for predicting no change, but among the metal oxides alone it was hardly better than predicting no change. Barriers for electrons failed the same check (1.6 eV off, no better than no change), and oxynitrides, the interface's own dipole and the other properties are unchecked.", "properties": {"barrier for holes": {"bar": "missed, with an error in a change of 0.63 eV, where 0.5 was allowed and predicting no change gives 1.03", "least_change_taken_as_resolved": "0.65 eV"}}, "failed": {"barrier for electrons": "an error in a change of 1.63 eV, against a bar of 0.50 and 1.60 for predicting no change"}}, "known_limit": "Against 12 measured cases on GaN and SiC, ten of this method's conduction edges were within about 0.8 eV, as often high as low. MgO's was about 3 eV too low, and that of an oxide of Al and Ti 1.5 eV too high. So a change in the barrier for electrons between insulators was no better than predicting none.", "caveats": ["By our own rule, a cell is partly crystallised if its cations' strongest Bragg peak is over half a perfect crystal's. Glassy ones have 0.15 to 0.4 of it, and some lie between.", "The hybrid's gaps of these glasses can miss those of real films by about 2 eV either way. Silica's is 9.9 eV against a measured 8.9 (Afanas'ev and Stesmans, 2000), and MgO's barriers on GaN are 2.3 eV for holes and 0.1 for electrons, against a measured 1.2 and 2.8 (Supardan and colleagues, 2019)."], "quench_ps": 13.8, "partly_crystallised": false, "density_g_cm3": 8.353, "optical_permittivity_zz": 4.598, "gap_ev": {"r2scan": 3.419, "hse06": 4.234, "dielectric_dependent_pbe0": 4.723, "dielectric_dependent_pbe0_with_vibrations": 4.665}, "cations": {"Hf": {"anions_around": 5.844, "median_bond_angstrom": 2.122}, "Mg": {"anions_around": 4.75, "median_bond_angstrom": 2.046}}, "largest_force_left_ev_angstrom": 0.043, "structure_from_learned_potential": {"lattice_angstrom": [[11.1, 0.0, 0.0], [0.0, 11.1, 0.0], [0.0, 0.0, 11.1]], "sites_fractional": [["O", 0.5239, 0.8278, 0.7307], ["O", 0.3185, 0.5664, 0.7107], ["Mg", 0.4421, 0.5793, 0.0288], ["O", 0.037, 0.8162, 0.1776], ["Hf", 0.1925, 0.1604, 0.4825], ["Hf", 0.3622, 0.7895, 0.2534], ["N", 0.6051, 0.3319, 0.7519], ["Hf", 0.213, 0.4249, 0.2791], ["O", 0.6594, 0.2383, 0.9855], ["N", 0.0407, 0.9148, 0.9406], ["Hf", 0.3358, 0.0344, 0.0217], ["O", 0.7213, 0.9032, 0.4758], ["Hf", 0.1657, 0.8656, 0.5404], ["O", 0.5065, 0.7108, 0.9325], ["N", 0.787, 0.8081, 0.9422], ["Hf", 0.8048, 0.5929, 0.3805], ["Hf", 0.9773, 0.6061, 0.5985], ["Hf", 0.0304, 0.2138, 0.2126], ["N", 0.4084, 0.2113, 0.9962], ["Hf", 0.1958, 0.5438, 0.8377], ["O", 0.5958, 0.0346, 0.7747], ["Mg", 0.692, 0.2775, 0.3472], ["Mg", 0.3013, 0.6266, 0.5447], ["Hf", 0.6304, 0.0064, 0.1545], ["O", 0.418, 0.6246, 0.2025], ["O", 0.7375, 0.5452, 0.7934], ["O", 0.503, 0.9785, 0.5234], ["O", 0.2502, 0.714, 0.8901], ["N", 0.0624, 0.0136, 0.4443], ["N", 0.1167, 0.2842, 0.357], ["Mg", 0.392, 0.7181, 0.7817], ["N", 0.9902, 0.5158, 0.4284], ["N", 0.5756, 0.1586, 0.2414], ["Hf", 0.8616, 0.6472, 0.8875], ["N", 0.5221, 0.9771, 0.0123], ["O", 0.0386, 0.5089, 0.7369], ["O", 0.3168, 0.4979, 0.4076], ["O", 0.5633, 0.4494, 0.0234], ["O", 0.8711, 0.3862, 0.6285], ["N", 0.0511, 0.2369, 0.5887], ["Hf", 0.9587, 0.0706, 0.6037], ["Hf", 0.9862, 0.5191, 0.1045], ["Hf", 0.2384, 0.3065, 0.0066], ["Hf", 0.4144, 0.9739, 0.6867], ["N", 0.5085, 0.9118, 0.2835], ["O", 0.0485, 0.9217, 0.6803], ["O", 0.1901, 0.1173, 0.154], ["Hf", 0.0625, 0.6879, 0.345], ["O", 0.5714, 0.4008, 0.2756], ["Hf", 0.4649, 0.0944, 0.3832], ["Hf", 0.7026, 0.4073, 0.9122], ["O", 0.8636, 0.3184, 0.8721], ["O", 0.1421, 0.5777, 0.2115], ["O", 0.9123, 0.7275, 0.7305], ["O", 0.9057, 0.6198, 0.2298], ["O", 0.9791, 0.1268, 0.7923], ["N", 0.9235, 0.7806, 0.4288], ["O", 0.5389, 0.4642, 0.5331], ["Hf", 0.5749, 0.8181, 0.4217], ["Hf", 0.491, 0.5387, 0.356], ["O", 0.7712, 0.8992, 0.2238], ["O", 0.3015, 0.4789, 0.9711], ["O", 0.3151, 0.8237, 0.6349], ["Hf", 0.9446, 0.3422, 0.4538], ["N", 0.7775, 0.6281, 0.5601], ["O", 0.792, 0.0471, 0.0426], ["Mg", 0.6811, 0.0459, 0.5887], ["O", 0.3412, 0.3529, 0.1779], ["Hf", 0.8922, 0.9028, 0.0767], ["Mg", 0.8271, 0.1543, 0.9121], ["O", 0.4173, 0.1711, 0.7126], ["Mg", 0.8121, 0.805, 0.5938], ["O", 0.5987, 0.1972, 0.4996], ["O", 0.8169, 0.9697, 0.6822], ["O", 0.9708, 0.0304, 0.2164], ["O", 0.2374, 0.0437, 0.6309], ["Hf", 0.4897, 0.2971, 0.6001], ["O", 0.1936, 0.1398, 0.9308], ["N", 0.0353, 0.6277, 0.9678], ["Hf", 0.149, 0.9645, 0.2549], ["N", 0.0834, 0.3568, 0.1124], ["Hf", 0.6004, 0.8542, 0.8941], ["O", 0.638, 0.6606, 0.3411], ["O", 0.8234, 0.5111, 0.0144], ["O", 0.3183, 0.9615, 0.8535], ["O", 0.8328, 0.1031, 0.4789], ["O", 0.4324, 0.7074, 0.4397], ["Hf", 0.5344, 0.1845, 0.8561], ["Hf", 0.7093, 0.4719, 0.6208], ["Hf", 0.1413, 0.7806, 0.0144], ["Hf", 0.001, 0.3215, 0.7528], ["O", 0.8756, 0.2714, 0.2919], ["Hf", 0.5158, 0.3039, 0.1246], ["O", 0.1539, 0.3545, 0.8481], ["O", 0.3655, 0.2329, 0.4742], ["N", 0.211, 0.8131, 0.3552], ["O", 0.7611, 0.4193, 0.4341], ["Mg", 0.9139, 0.8883, 0.8033], ["Hf", 0.1427, 0.0194, 0.8145], ["O", 0.2921, 0.0488, 0.3588], ["Hf", 0.8769, 0.9483, 0.3703], ["N", 0.1262, 0.6864, 0.5399], ["N", 0.2726, 0.8803, 0.1192]]}, "structure_after_r2scan": {"lattice_angstrom": [[11.032, 0.036, 0.291], [0.036, 11.194, -0.08], [0.291, -0.08, 11.081]], "sites_fractional": [["O", 0.53, 0.8316, 0.7221], ["O", 0.3231, 0.5665, 0.7036], ["Mg", 0.4414, 0.5796, 0.0223], ["O", 0.038, 0.8153, 0.179], ["Hf", 0.1905, 0.1602, 0.4828], ["Hf", 0.3685, 0.7925, 0.2461], ["N", 0.6043, 0.3395, 0.7466], ["Hf", 0.2028, 0.4265, 0.281], ["O", 0.6609, 0.2382, 0.977], ["N", 0.0448, 0.9117, 0.9425], ["Hf", 0.3329, 0.0361, 0.0247], ["O", 0.7151, 0.8932, 0.4857], ["Hf", 0.1717, 0.8635, 0.5427], ["O", 0.5124, 0.7088, 0.9234], ["N", 0.7864, 0.8101, 0.9493], ["Hf", 0.804, 0.6001, 0.3824], ["Hf", 0.9763, 0.5978, 0.5995], ["Hf", 0.0303, 0.2098, 0.2115], ["N", 0.4091, 0.2109, 0.9946], ["Hf", 0.1992, 0.5434, 0.8366], ["O", 0.5885, 0.0394, 0.768], ["Mg", 0.6896, 0.2842, 0.3444], ["Mg", 0.2943, 0.6187, 0.5413], ["Hf", 0.6296, 0.004, 0.1529], ["O", 0.4259, 0.627, 0.1988], ["O", 0.7381, 0.5483, 0.7973], ["O", 0.5001, 0.9851, 0.524], ["O", 0.2611, 0.7082, 0.8924], ["N", 0.0633, 0.0057, 0.4503], ["N", 0.1146, 0.2762, 0.3542], ["Mg", 0.3988, 0.7174, 0.7714], ["N", 0.0029, 0.5117, 0.4212], ["N", 0.5701, 0.1578, 0.236], ["Hf", 0.8597, 0.6475, 0.8925], ["N", 0.5233, 0.971, 0.0146], ["O", 0.0506, 0.5074, 0.7308], ["O", 0.3126, 0.4967, 0.4019], ["O", 0.5604, 0.4479, 0.0243], ["O", 0.8786, 0.4029, 0.629], ["N", 0.0404, 0.2336, 0.5862], ["Hf", 0.9562, 0.0651, 0.6083], ["Hf", 0.9882, 0.5174, 0.1001], ["Hf", 0.2404, 0.3093, 0.0004], ["Hf", 0.4121, 0.9797, 0.6909], ["N", 0.5106, 0.9122, 0.2889], ["O", 0.0508, 0.9214, 0.6844], ["O", 0.1947, 0.11, 0.1565], ["Hf", 0.0667, 0.6875, 0.3423], ["O", 0.5727, 0.4013, 0.2718], ["Hf", 0.4648, 0.0971, 0.3845], ["Hf", 0.7037, 0.411, 0.9107], ["O", 0.8648, 0.3206, 0.8696], ["O", 0.1448, 0.5783, 0.2009], ["O", 0.9133, 0.7228, 0.733], ["O", 0.9066, 0.6158, 0.2284], ["O", 0.9801, 0.1277, 0.7963], ["N", 0.9146, 0.7725, 0.4217], ["O", 0.5366, 0.4681, 0.5303], ["Hf", 0.5636, 0.8205, 0.4318], ["Hf", 0.4905, 0.5412, 0.3522], ["O", 0.7692, 0.9015, 0.2287], ["O", 0.3068, 0.4761, 0.9617], ["O", 0.3162, 0.8289, 0.6398], ["Hf", 0.9443, 0.3433, 0.4524], ["N", 0.7776, 0.6271, 0.5657], ["O", 0.7996, 0.0494, 0.0476], ["Mg", 0.6789, 0.0386, 0.5945], ["O", 0.3365, 0.356, 0.1754], ["Hf", 0.8947, 0.9035, 0.0802], ["Mg", 0.8305, 0.1604, 0.9205], ["O", 0.4155, 0.1797, 0.7139], ["Mg", 0.8055, 0.8, 0.6024], ["O", 0.595, 0.2021, 0.4923], ["O", 0.8149, 0.961, 0.6916], ["O", 0.9717, 0.0278, 0.2236], ["O", 0.2369, 0.0505, 0.6359], ["Hf", 0.4845, 0.3037, 0.5965], ["O", 0.1892, 0.1433, 0.9358], ["N", 0.0376, 0.6274, 0.9627], ["Hf", 0.1495, 0.9625, 0.2594], ["N", 0.0834, 0.355, 0.1139], ["Hf", 0.6025, 0.8532, 0.8893], ["O", 0.6379, 0.662, 0.3487], ["O", 0.824, 0.51, 0.0153], ["O", 0.3165, 0.9651, 0.8567], ["O", 0.8283, 0.0914, 0.4897], ["O", 0.4249, 0.7057, 0.4403], ["Hf", 0.5358, 0.1931, 0.8483], ["Hf", 0.7057, 0.4731, 0.6217], ["Hf", 0.1455, 0.7797, 0.0148], ["Hf", 0.0049, 0.3257, 0.7495], ["O", 0.8734, 0.267, 0.2952], ["Hf", 0.512, 0.3026, 0.1236], ["O", 0.1556, 0.3548, 0.8446], ["O", 0.3601, 0.2362, 0.4786], ["N", 0.2137, 0.8125, 0.3528], ["O", 0.7634, 0.4226, 0.4369], ["Mg", 0.9176, 0.8829, 0.8067], ["Hf", 0.1401, 0.025, 0.8178], ["O", 0.292, 0.0505, 0.3586], ["Hf", 0.8708, 0.941, 0.3746], ["N", 0.1228, 0.6895, 0.5378], ["N", 0.2756, 0.878, 0.1171]]}, "run_times": ["r²SCAN and HSE06 on the channel's crystal in our DFT code (4 atoms): 11 s on 16 vCPUs (Intel Xeon).", "melt, quench and vibrations of the glass with PET-MAD, 6 runs (103 atoms): 2,665 to 5,043 s each on 4 vCPUs (AMD EPYC).", "r²SCAN relaxation of the glass in our DFT code, 6 runs (103 atoms): 160 to 564 s each on 16 vCPUs (AMD EPYC, Intel Xeon).", "levels of the glass in our DFT code, once with HSE06 and twice with dielectric-dependent PBE0, 6 runs (103 atoms): 505 to 885 s each on 16 vCPUs (AMD EPYC, Intel Xeon).", "melt and quench of the insulator on the channel with PET-MAD, 10 runs (291 atoms): 1,194 to 2,089 s each on 16 vCPUs (AMD EPYC).", "r²SCAN relaxation of the stack in our DFT code, 10 runs (381 atoms): 440 to 851 s each on 16 vCPUs (AMD EPYC, Intel Xeon)."]}